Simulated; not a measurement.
{"formula": "ErIr2Si2", "space_group": "I4/mmm", "property": "Bader charges", "method": {"name": "r²SCAN, with Bader's analysis of the density", "program": "our DFT code", "known_error": "In our tests on ten compounds of lanthanides with 4f in the core, our DFT code's charge on the lanthanide was 0.03 to 0.08 e higher than VASP's, and no other element's differed by more."}, "notes": ["A Bader charge is not an oxidation state: in a salt it's usually smaller, and in an alloy it also counts how the atoms share the space.", "Our own script averages the atoms' charges, and gives any maximum of the density on a bond between two like atoms of a non-metal or metalloid to those atoms.", "Electrons between the atoms, as in an electride, count as an atom's unless the density has a maximum there.", "The values leave out spin–orbit coupling.", "The remaining notes are on the crystal's structure and ground state.", "Er is calculated as trivalent, with its 4f electrons held in the core, so their moment and levels are left out. Its PAW file is pslibrary's, regenerated with an added f projector that was set by agreement with VASP.", "The ground state's values with spin–orbit coupling are our DFT code's without it, plus the changes that VASP finds in r²SCAN, since our DFT code can't add it with our PAW files that hold 4f electrons in the core."], "caution": "The crystal's structure or ground state is in some doubt; see the notes after the results.", "values": {"mean_charges_e": {"Er": 1.73, "Ir": -1.66, "Si": 0.8}, "mean_basin_volumes_Å3": {"Er": 14.7, "Ir": 21.4, "Si": 11.7}}, "structure": {"cell": {"a": 4.048, "c": 9.86}, "sites": [["Er", "2a", 0, 0, 0], ["Ir", "4d", 0, 0.5, 0.25], ["Si", "4e", 0, 0, 0.3788]], "relaxed_in": "r²SCAN", "starting_structure": "a calculated one from the Materials Project"}, "ground_state": {"method": "r²SCAN", "program": "our DFT code", "energy_above_hull_meV_per_atom": 0, "magnetic_order_without_4f_moments": "none"}, "notes_on_the_results": {"notes": ["The remaining notes are on the crystal's structure and ground state.", "Learned potentials relaxed some other structures of this formula and put them higher, and DFT didn't calculate them, so one may still be lower."]}, "run_times": {"this_property": ["Our DFT code, r²SCAN single point with Bader charges (5 atoms, 1,125 k-points): 26 s on 4 vCPUs (AMD EPYC)."]}}